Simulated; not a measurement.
{"formula": "LiHgPuO5", "space_group": "C2/c", "property": "refractive index and optical absorption", "method": {"name": "r²SCAN by independent particles, moved to HSE06's gap, without excitons, local fields, phonons or spin–orbit coupling", "program": "dft", "known_error": "We have no test on magnets, and in our tests on 54 other crystals with direct gaps over 1.2 eV, it missed the refractive index measured below the gap by 3% on average."}, "notes": ["Spin–orbit coupling, which is left out, splits a partly filled f shell, and may change the gap and this spectrum markedly.", "The onsets share the error of HSE06's gap. We have no test on such magnets, and in our tests on four magnetic dioxides of actinides HSE06 missed the measured gap by 0.3 eV on average.", "Coordinates of k are in the reciprocal axes of the conventional cell.", "The remaining notes are on the crystal's structure and ground state.", "A partly filled 5f shell has several states in r²SCAN, and a calculation can end in one that is up to 0.1 eV per atom above the lowest, with another gap and another ranking of the magnetic orders.", "r²SCAN puts the filled 5f levels of plutonium too high and the empty ones too low, so the real gap may be much wider than r²SCAN's, as it was by 1.5 to 2 eV in our tests of three dioxides.", "With spin–orbit coupling a gap in r²SCAN is usually too narrow, so it needn't be nearer the real one than the gap without.", "r²SCAN can choose the wrong magnetic order, or give one to a crystal that really has none."], "caution": "The crystal's structure or ground state is in some doubt; see the notes after the results.", "values": {"refractive_index_at_long_wavelengths": 2.23, "electronic_permittivity": 4.98, "refractive_index_at_589_nm": 2.41, "refractive_index_at_589_nm_by_polarisation": {"along b": 2.31, "at 12° from a": 2.37, "at 34° from c": 2.54}, "birefringence_at_long_wavelengths": 0.129, "birefringence_at_589_nm": 0.23, "abbe_number": null, "onset_of_direct_absorption_at_1_per_μm_eV": 2.78, "onset_above_band_gap_eV": 0.24, "onset_of_direct_absorption_at_10_per_μm_eV": 2.98, "direct_absorption_at_589_nm_per_μm": 0, "efficiency_of_an_ideal_solar_cell_0.5_μm_thick_by_direct_absorption_percent": 7.6}, "structure": {"cell": {"a": 6.452, "b": 10.217, "c": 7.675, "beta": 112.17}, "sites": [["Li", "4e", 0, 0.0369, 0.25], ["Hg", "4e", 0, 0.4307, 0.25], ["Pu", "4c", 0.25, 0.25, 0], ["O", "4e", 0, 0.6825, 0.25], ["O", "8f", 0.0426, 0.1685, 0.0674], ["O", "8f", 0.2311, 0.4288, 0.1341]], "relaxed_in": "r²SCAN", "starting_structure": "a calculated one from the Alexandria database"}, "ground_state": {"method": "r²SCAN", "program": "dft", "energy_above_hull_meV_per_atom": 28, "magnetic_order": "antiferromagnetic"}, "notes_on_the_results": {"notes": ["Every transition is moved up by 1.20 eV, which makes the least direct gap 2.54 eV, as in HSE06. That is also its band gap.", "The transition across r²SCAN's least direct gap, at the zone-boundary point k = (0, 1, 0), is forbidden or nearly so: its Kane energy 2|p|²/m is under 0.01 eV. No transition at that point up to 3.0 eV higher has a mean Kane energy of 1 eV.", "Some polarisation reaches 1 per μm at 2.77 eV, and at 2.93 eV all of them do, a spread of 0.16 eV. The first polarisation lies at 37° from c and the last at 15° from a, 90° apart.", "Up to 10 eV, the mean ε₂, smoothed by 0.1 eV, has peaks of 4.3 at 3.1 eV, 3.4 at 5.2 eV, 3.9 at 7.3 eV and 3.5 at 8.8 eV.", "The mean index rises by 0.2172 from 656 to 486 nm, for an Abbe number of 6.5, which doesn't count, since the crystal absorbs at or near those wavelengths.", "Sunlight (AM1.5G) offers 5.8 mA/cm² above the band gap of 2.54 eV, of which a film 500 nm thick on a mirror, with no reflection at its front, absorbs 3.7. With only the radiative loss of a perfect absorber with that gap, a film's efficiency would be 7.6%.", "In a magnet one shift for all transitions is crude, and those within an ion's own shell, which colour many such crystals, are missing. With Pu, spin–orbit coupling could lower the edge by anything from almost nothing to about 1.2 eV, and no value from this spectrum is corrected for that. If p, d or f levels of Hg and Pu form a band edge, spin–orbit coupling mixes them, which can brighten a weak or forbidden transition, though not one that parity forbids, and can shrink the spread between polarisations. r²SCAN misplaces the f levels of Pu, so the transitions from or to them are unreliable.", "The remaining notes are on the crystal's structure and ground state.", "The ground state's moments on plutonium are the spins alone, without the orbital moments that spin–orbit coupling brings. The real moments on plutonium, and their order, may be quite different, or they may vanish."]}, "run_times": {"this_property": ["HSE06 single point with band energies, 2 runs (16 atoms, 36 k-points, spin-polarised): 3.8 min (bands at 7 k-points) and 6.7 min (bands at 6 k-points) on 16 vCPUs.", "PBEsol+U single point, 2 runs (16 atoms, 12 k-points, spin-polarised): 13 to 15 s each on 4 vCPUs (Intel Xeon).", "PBEsol+U search for the lowest filling of the orbitals (16 atoms, 12 k-points, spin-polarised, light settings): 38 s on 4 vCPUs (Intel Xeon).", "r²SCAN single point with independent-particle optics, 2 runs (16 atoms, 180 k-points, spin-polarised): 43 s (1 k-point for the optics, 46 empty bands) and 7.4 min (74 empty bands, k·p interpolation between the k-points) on 16 vCPUs (AMD EPYC).", "Together these used 5.0 vCPU-hours."]}}